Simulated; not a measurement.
{"series": "Loss of hmds from M(NMe2)3(hmds) as a radical, in the gas", "what_changes": "the central atom, M", "about": "These values are gathered from the members' own records, and the series may have further members that aren't given here. A pair of members is compared in the methods that have both. The methods disagree on it if two put it in opposite orders, each by more than any stated margin, and it's otherwise too close to tell if one is within that margin. Signs are counted likewise. A percentage is null where the mean size is within the margin. Agreement between methods doesn't show that they're right.", "quantities": [{"quantity": "the reaction's enthalpy at 298 K, in kJ/mol", "methods_and_checks": [{"for": ["Ti(NMe2)3(hmds)", "Zr(NMe2)3(hmds)", "Hf(NMe2)3(hmds)"], "about": "Single points, in Gaussian bases, on PBE0-D3(BJ) structures, with shared vibrational and spin–orbit terms. CCSD(T) is in a triple-zeta basis, with MP2's correction to quadruple zeta. A member may never have been made. The check that follows covers only the members that are marked as within it. On 30 measured transition metals' bond enthalpies (nearly all to F, Cl or methyl, and none of them to Zr or Hf), ωB97M-V is off by a mean of 18 kJ/mol (4.8%), and passes the marks that were set beforehand."}, {"for": ["Si(NMe2)3(hmds)"], "about": "Single points, in Gaussian bases, on PBE0-D3(BJ) structures, with shared vibrational and spin–orbit terms. CCSD(T) is in a triple-zeta basis, with MP2's correction to quadruple zeta. A member may never have been made. The check that follows covers only the members that are marked as within it. On 36 measured main-group bond enthalpies (nearly all to H, halogens or alkyls, and none of them to Ga or In), ωB97M-V is off by a mean of 10 kJ/mol (3.1%), and passes the marks that were set beforehand."}], "members": [{"member": "Ti(NMe2)3(hmds)", "ωB97M-V": 403.3, "PBE0-D3(BJ)": 400.4, "r²SCAN-D4": 399.9, "ωB97M(2)": 427.7}, {"member": "Zr(NMe2)3(hmds)", "ωB97M-V": 467.5, "PBE0-D3(BJ)": 448.1, "r²SCAN-D4": 428.5, "ωB97M(2)": 467.8}, {"member": "Hf(NMe2)3(hmds)", "ωB97M-V": 493.8, "PBE0-D3(BJ)": 470.4, "r²SCAN-D4": 453.3, "ωB97M(2)": 496.0}, {"member": "Si(NMe2)3(hmds)", "ωB97M-V": 491.3, "PBE0-D3(BJ)": 456.0, "r²SCAN-D4": 434.0, "ωB97M(2)": 483.5}], "agreement": {"margin": 4.0, "all methods": {"on_each_member's_sign": {"agree": 4, "disagree": 0}, "on_each_pair's_order": {"agree": 5, "disagree": 0, "too_close_to_tell": 1}}, "PBE0-D3(BJ) against ωB97M-V": {"on_each_member's_sign": {"agree": 4, "disagree": 0}, "on_each_pair's_order": {"agree": 5, "disagree": 0, "too_close_to_tell": 1}, "mean_difference": -20.3, "mean_absolute_difference_as_percent_of_the_mean_size": 4.4, "mean_absolute_difference_in_changes_between_members_as_percent_of_their_mean_size": 34.3}, "r²SCAN-D4 against ωB97M-V": {"on_each_member's_sign": {"agree": 4, "disagree": 0}, "on_each_pair's_order": {"agree": 5, "disagree": 0, "too_close_to_tell": 1}, "mean_difference": -35.1, "mean_absolute_difference_as_percent_of_the_mean_size": 7.6, "mean_absolute_difference_in_changes_between_members_as_percent_of_their_mean_size": 55.3}, "ωB97M(2) against ωB97M-V": {"on_each_member's_sign": {"agree": 4, "disagree": 0}, "on_each_pair's_order": {"agree": 5, "disagree": 0, "too_close_to_tell": 1}, "mean_difference": 4.77, "mean_absolute_difference_as_percent_of_the_mean_size": 1.9, "mean_absolute_difference_in_changes_between_members_as_percent_of_their_mean_size": 33.4}}}, {"quantity": "the length of the bond that breaks, in Å", "methods_and_checks": ["Relaxed in PBE0-D3(BJ), in the DFT code. On 33 measured gas-phase bond lengths, PBE0-D3(BJ) is off by a mean of 0.009 Å (0.5%), and passes the marks that were set beforehand."], "members": [{"member": "Ti(NMe2)3(hmds)", "PBE0-D3(BJ)": 1.937}, {"member": "Zr(NMe2)3(hmds)", "PBE0-D3(BJ)": 2.09}, {"member": "Hf(NMe2)3(hmds)", "PBE0-D3(BJ)": 2.07}, {"member": "Si(NMe2)3(hmds)", "PBE0-D3(BJ)": 1.738}]}]}